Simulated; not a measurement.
{"formula": "TaNb4C5", "space_group": "Immm", "property": "plasma frequency and Fermi velocity", "method": {"name": "r²SCAN", "program": "The DFT code and BoltzTraP2 26.3.1", "known_error": "In our tests on 28 metals, its plasma frequencies missed the measured ones by 13% in the median and were mostly too high, most of all in the magnets Fe and FeSn, at 1.7 and 2.6 times the measured."}, "notes": ["BoltzTraP2 interpolated the bands from 2186 irreducible k-points. The sums over the Fermi surface are at 300 K, without spin–orbit coupling. The plasma frequency is Drude's, unscreened. All electrons are taken to have one mean free path λ, which isn't calculated. Correlations that make electrons heavier are left out."], "values": {"plasma_frequency_eV": 7.3, "rms_fermi_velocity_1e5_m_per_s": 8.18, "resistivity_times_mean_free_path_1e-16_ohm_m2": 7.74, "lowest_plasma_frequency_eV": 7.08, "highest_plasma_frequency_eV": 7.62, "resistivity_times_mean_free_path_along_best_axis_1e-16_ohm_m2": 7.05, "resistivity_times_mean_free_path_along_worst_axis_1e-16_ohm_m2": 8.21}, "structure": {"cell": {"a": 3.164, "b": 4.479, "c": 15.839}, "sites": [["Ta", "2a", 0, 0, 0], ["Nb", "4i", 0, 0, 0.1999], ["Nb", "4i", 0, 0, 0.3994], ["C", "2d", 0.5, 0, 0.5], ["C", "4j", 0.5, 0, 0.0987], ["C", "4j", 0.5, 0, 0.2998]], "relaxed_in": "r²SCAN", "starting_structure": "a calculated one from the Alexandria database"}, "ground_state": {"method": "r²SCAN", "program": "dft", "energy_above_hull_meV_per_atom": 10, "magnetic_order": "none"}, "notes_on_the_results": {"notes": ["The plasma frequency is 7.62 eV along b, 7.18 along c and 7.08 along a, with a root mean square of 7.30. On their own k-mesh, these sums have 0.34 states per eV and atom at the Fermi level.", "The resistivity times λ is 7.05 × 10⁻¹⁶ Ω m² along b, 8.06 along c and 8.21 along a, with a harmonic mean of 7.74."]}, "run_times": {"this_property": ["r²SCAN single point with band energies (10 atoms, 400 k-points, bands at 128 k-points): 18 s on 4 vCPUs (AMD EPYC).", "r²SCAN single point with band energies, 7 runs (10 atoms, 400 k-points): from 9 s to 15 s (both of those: bands at 320 k-points) on 16 vCPUs (AMD EPYC), summing to 86 s.", "BoltzTraP2, band interpolation and Boltzmann transport, 4 runs (10 atoms, 9 bands): from 14 s (312 irreducible k-points) to 42 s (2,186 irreducible k-points) on 4 vCPUs (AMD EPYC), summing to 90 s.", "Together these used 30 vCPU-minutes."]}}